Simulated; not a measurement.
{"property": "how strain changes a point defect's energies", "host": "fcc Pt", "formula": "Pt", "defect": "Ru on a site of Pt", "symbol": "Ru_Pt", "method": "Plane-wave PAW DFT, in a supercell of 108 sites with 6×6×6 k-points, Methfessel–Paxton smearing of 0.2 eV and the defect's own symmetry, at 0 K and without vibrations, dispersion or spin–orbit coupling. It started on that site and was rattled and relaxed, and no other site was searched. PBEsol relaxed the atoms to 0.005 eV/Å without strain, and to 0.01 at each strain of the series. r²SCAN and RPBE each moved the atoms again, without strain. Each method has its own lattice and elastic constants, and its cutoff's middle is 390 eV in PBEsol, 570 eV in r²SCAN and 390 eV in RPBE. Each relaxed cell was searched for lower electronic states of that symmetry. A strained one starts from the unstrained structure and magnetic order, so another form may come lower under strain. Dipoles come from the stress less the perfect supercell's, averaged over the defect's own symmetry.", "known_error": "On about 4×4×4 k-points the main method (PBEsol, or RPBE in Fe, Co and Ni) missed 63 measured volumes of solutes and vacancies in elemental metals by just over 25% of their mean size on average, with every clear sign right, which narrowly fails a mark that was set beforehand. It was worst in iron and for both vacancies that were checked, whose contractions came out about twice the measured ones. No compound was checked. The series' departures from straight lines depend on the k-mesh, and are unsure.", "definitions": "Strain and stress are positive in tension. The conventional cell's a lies along x and its b in the plane of x and y, and tensors are listed as xx, yy, zz, yz, xz and xy. The elastic dipole is minus the formation energy's slope in the strain, with the atoms' chemical potentials fixed. The relaxation volume is that energy's slope in the pressure, where 1 Å³ is 6.24 meV/GPa. It's the crystal's change of volume at a fixed number of sites. An atom's listed neighbours are only its nearest, and may leave out bonds that are over about a tenth longer. Under biaxial strain the crystal is a film on the named plane with a free face, and under uniaxial stress a bar along the named direction with free sides, both by linear elasticity.", "notes": ["r²SCAN has no value for the defect, since the perfect supercell fell into another electronic state."], "host_crystal": {"space_group": "Fm-3m", "a_b_c_Å": {"PBEsol": [3.918, 3.918, 3.918], "r²SCAN": [3.94, 3.94, 3.94], "RPBE": [3.992, 3.992, 3.992]}, "volume_per_atom_Å3": {"PBEsol": 15.03, "r²SCAN": 15.29, "RPBE": 15.91}, "bulk_modulus_GPa": {"PBEsol": 288, "r²SCAN": 272, "RPBE": 231}, "elastic_constants_in_PBEsol_GPa": {"C11": 359, "C12": 253, "C44": 76}}, "structure_in_PBEsol": {"point_group_within_0.04_Å": "m-3m", "in_words": "One Ru has 12 Pt at 2.74 Å, and lies on a site of Pt, which in the perfect crystal has 12 neighbours at a mean 2.77 Å.", "nearest_atoms_Å": ["Ru 0.00 0.00 0.00", "Pt 1.94 1.94 0.00", "Pt 1.94 0.00 1.94", "Pt 1.94 0.00 -1.94", "Pt -1.94 1.94 0.00", "Pt -1.94 -1.94 0.00", "Pt 0.00 -1.94 -1.94", "Pt -1.94 0.00 1.94", "Pt 0.00 1.94 1.94", "Pt 0.00 -1.94 1.94", "Pt 1.94 -1.94 0.00", "Pt -1.94 0.00 -1.94", "Pt 0.00 1.94 -1.94"]}, "Bader_charges_and_volumes_in_PBEsol": "Ru +0.49 e and 13.0 Å³", "elastic_dipole_eV": {"PBEsol": [-3.1, -3.1, -3.1, 0.0, 0.0, 0.0], "RPBE": [-2.9, -2.9, -2.9, 0.0, 0.0, 0.0]}, "relaxation_volume_Å3": {"PBEsol": -1.7, "RPBE": -2.0}, "slopes_of_the_formation_energy": {"meV_per_%_of_biaxial_strain": {"(1 1 1)": {"PBEsol": 25, "RPBE": 22}}, "meV_per_%_of_strain_under_uniaxial_stress": {"[1 0 0]": {"PBEsol": 5, "RPBE": 5}}}, "agreement_of_the_methods": "Each of the defect's volumes and slopes has 2 methods. Of the 2 that aren't close to zero, they agree on every sign, and their range is a median 13% of the largest size.", "series_in_PBEsol": {"hydrostatic_pressure": {"volume_change_%": [-1.5, 0.0, 1.5], "pressure_GPa": [4.5, 0.0, -4.13], "defect": {"change_in_formation_energy_meV": [-48, 0, 46], "mean_distance_from_Ru_to_its_12_nearest_Pt_Å": [2.727, 2.74, 2.752]}}, "biaxial_strain_on_(1 1 1)": {"strain_%": [-2.0, -1.0, 0.0, 1.0, 2.0], "stress_GPa": [-8.05, -3.65, 0.0, 3.17, 6.1], "volume_change_per_unit_strain": 0.78, "defect": {"change_in_formation_energy_meV": [-17, -16, 0, 32, 77], "mean_distance_from_Ru_to_its_12_nearest_Pt_Å": [2.726, 2.733, 2.74, 2.746, 2.753]}}, "uniaxial_stress_along_[1 0 0]": {"strain_%": [-1.0, 0.0, 1.0], "stress_GPa": [-1.44, 0.0, 1.56], "volume_change_per_unit_strain": 0.17, "defect": {"change_in_formation_energy_meV": [-4, 0, 7], "mean_distance_from_Ru_to_its_12_nearest_Pt_Å": [2.738, 2.74, 2.741]}}}, "run_times": ["PBEsol relaxation, in the DFT code (108 atoms): 72 s on 32 vCPUs (AMD EPYC 9755).", "PBEsol relaxation and search for lower states of the perfect supercell, in the DFT code (108 atoms): 134 s on 32 vCPUs (AMD EPYC).", "PBEsol relaxation and search for lower states, in the DFT code (108 atoms): 344 s on 32 vCPUs (Intel Xeon).", "PBEsol relaxations and searches for lower states under strain of the perfect supercell, in the DFT code, 3 runs (108 atoms): 250 to 913 s each on 32 vCPUs (AMD EPYC).", "PBEsol relaxations and searches for lower states under strain, in the DFT code, 3 runs (108 atoms): 689 to 2,467 s each on 32 vCPUs (AMD EPYC 9755).", "r²SCAN relaxation and search for lower states of the perfect supercell, in the DFT code (108 atoms): 487 s on 32 vCPUs (Intel Xeon).", "r²SCAN relaxation and search for lower states, in the DFT code (108 atoms): 1,551 s on 32 vCPUs (AMD EPYC 9755).", "RPBE relaxation and search for lower states of the perfect supercell, in the DFT code (108 atoms): 155 s on 32 vCPUs (AMD EPYC).", "RPBE relaxation and search for lower states, in the DFT code (108 atoms): 494 s on 32 vCPUs (AMD EPYC)."]}